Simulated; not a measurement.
{"formula": "ZnRhF6", "space_group": "R-3", "property": "effective masses", "method": {"name": "r²SCAN without spin–orbit coupling or phonons, as the bare bands' conductivity masses, averaged over each edge's carriers at 300 K", "program": "The DFT code and BoltzTraP2 26.3.1"}, "notes": ["A carrier's mass is the harmonic mean over directions.", "The distance to the next band is the least at one k-point, among the states within 0.1 eV of the edge.", "A density-of-states mass is that of one band with both spins which would hold as many carriers.", "The moments are held in their order, which a real crystal may have lost at 300 K. Another order, even of nearly the same energy, can halve or double a heavy mass.", "Coordinates of k are in the reciprocal axes of the conventional cell.", "The remaining notes are on the crystal's structure and ground state.", "r²SCAN can choose the wrong magnetic order, or give one to a crystal that really has none."], "caution": "Some of these results are doubtful; see the notes after them.", "values": {"electron_mass_mₑ": 13, "electron_masses_by_direction_mₑ": {"in the ab plane": 18, "along c": 8.7}, "electron_density_of_states_mass_mₑ": 8.3, "effective_density_of_conduction_states_at_300_K_per_cm3": 6e+20, "conduction_bottom_at": "Γ", "distance_to_the_next_conduction_band_of_its_spin_eV": 2.3, "distance_to_the_conduction_bottom_of_the_other_spin_eV": 1.95, "hole_mass_mₑ": 9.9, "hole_masses_by_direction_mₑ": {"in the ab plane": 8.3, "along c": 17}, "hole_density_of_states_mass_mₑ": 20, "effective_density_of_valence_states_at_300_K_per_cm3": 2.2e+21, "valence_top_at": "near k = (0.28, −0.23, 0.7)", "distance_to_the_next_valence_band_of_its_spin_eV": 0.0, "distance_to_the_valence_top_of_the_other_spin_eV": 0.29}, "structure": {"cell": {"a": 4.979, "c": 13.662}, "sites": [["Zn", "3a", 0, 0, 0], ["Rh", "3b", 0, 0, 0.5], ["F", "18f", 0.0118, 0.3628, 0.2486]], "relaxed_in": "r²SCAN", "starting_structure": "a calculated one from the Open Quantum Materials Database"}, "ground_state": {"method": "r²SCAN", "program": "dft", "energy_above_hull_meV_per_atom": 0, "magnetic_order": "ferromagnetic", "kind_of_order_is_decided_in_this_method": false}, "notes_on_the_results": {"notes": ["The valence band comes within 0.02 eV of its top at a point near k = (0.29, −0.24, 0.72) too.", "HSE06 puts the valence top at zone-boundary point k = (0, 0.5, 1), so the holes' masses may differ from these.", "The gap of these bands, 0.35 eV, is well under HSE06's, 2.19, so their edges may be other states than the real ones, or have other shapes.", "The remaining notes are on the crystal's structure and ground state.", "The crystal's relaxation began in space group P-1 with 8 atoms in the primitive cell, and ended within 0.03 Å of the higher symmetry of space group R-3.", "The magnetic order is undecided, since the lowest states are too close to rank with confidence.", "The gap depends on the order: in r²SCAN and on the same k-points, another state, with opposed spins and no net moment, has a gap that is 0.06 eV wider.", "Without a U, the gap in r²SCAN of a compound with moments on an open d shell can be several times too narrow.", "The ground state leaves out spin–orbit coupling, which is strong on Rh, and can change or remove the moments, and with them the order and any gap."], "on_the_method": {"known_error": "We have no test on magnets or on bands as narrow as its electrons' and holes', whose masses depend strongly on the functional, and whose real carriers often hop as small polarons."}}, "run_times": {"this_property": ["r²SCAN single point with band energies, 6 runs (8 atoms, 448 k-points, spin-polarised): from 9 s (bands at 1 k-point) to 25 s (bands at 320 k-points) on 16 vCPUs, summing to 87 s.", "BoltzTraP2, band interpolation and Boltzmann transport (8 atoms, 5 bands, 637 irreducible k-points): 27 s on 4 vCPUs (AMD EPYC).", "Together these used 25 vCPU-minutes."]}}